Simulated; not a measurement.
{"series": "Exchange of hydroxide, oxide or water for C₂H₅NO₂, to give Ti(IV) with n × glycinate, at a net charge of −2", "what_changes": "the number of ligands, n", "about": "These values are gathered from the members' own records, and the series may have further members that aren't given here. A pair of members is compared in the methods that have both. The methods disagree on it if two put it in opposite orders, each by more than any stated margin, and it's otherwise too close to tell if one is within that margin. Signs are counted likewise. A percentage is null where the mean size is within the margin. Agreement between methods doesn't show that they're right.", "quantities": [{"quantity": "log₁₀ K of exchange, with 12 outer waters", "methods_and_checks": ["Single points in def2-TZVPD and SMD water, with any CCSD(T) in a local approximation (DLPNO) and near its basis limit, on B3LYP-D4's structures and vibrations of the lowest forms that a learned potential proposed, at 25 °C. Any CCSD(T) has ωB97M-V's outer waters. All methods share their arrangements, which scatter by about 6 kJ/mol a solute, so small differences between members may be chance. We found too few measured constants of this sort to check it. As a rough guide, this is the check of our binding constants. Against 553 binding constants that were measured, or follow from measured constants, ωB97M-V's values with 12 outer waters were 2.5 powers of ten off on average (50% of their mean size), with a mean error of +1.8.", "The local approximation can err more for a metal's oxo ions than for other species. On seven such reactions it was within 0.04 eV of canonical CCSD(T) for four, and off by 1.0, 2.2 and 2.3 powers of ten for the rest, the last being for HMnO₄'s pKa with no outer waters, which it puts at −2.0 against the canonical −4.3 (about 50% off)."], "members": [{"member": "n = 1", "note": "[TiO(OH)₄]²⁻ + C₂H₅NO₂ ⇌ [TiO(C₂H₄NO₂)(OH)₃(H₂O)]²⁻.", "ωB97M-V": 2.1, "PBE0-D3(BJ)": -0.4, "r²SCAN-D4": -0.3, "CCSD(T)": 1.6}, {"member": "n = 2", "note": "[TiO(C₂H₄NO₂)(OH)₃(H₂O)]²⁻ + C₂H₅NO₂ ⇌ [TiO(C₂H₄NO₂)₂(OH)₂]²⁻ + 2 H₂O.", "ωB97M-V": 5.4, "PBE0-D3(BJ)": 6.1, "r²SCAN-D4": 4.5, "CCSD(T)": 6.4}], "agreement": {"margin": 0.5, "all methods": {"on_each_member's_sign": {"agree": 1, "disagree": 0, "too_close_to_tell": 1}, "on_each_pair's_order": {"agree": 1, "disagree": 0}}, "PBE0-D3(BJ) against ωB97M-V": {"on_each_member's_sign": {"agree": 1, "disagree": 0, "too_close_to_tell": 1}, "on_each_pair's_order": {"agree": 1, "disagree": 0}, "mean_difference": -0.9, "mean_absolute_difference_as_percent_of_the_mean_size": 42.7, "mean_absolute_difference_in_changes_between_members_as_percent_of_their_mean_size": 97.0}, "r²SCAN-D4 against ωB97M-V": {"on_each_member's_sign": {"agree": 1, "disagree": 0, "too_close_to_tell": 1}, "on_each_pair's_order": {"agree": 1, "disagree": 0}, "mean_difference": -1.65, "mean_absolute_difference_as_percent_of_the_mean_size": 44.0, "mean_absolute_difference_in_changes_between_members_as_percent_of_their_mean_size": 45.5}, "CCSD(T) against ωB97M-V": {"on_each_member's_sign": {"agree": 2, "disagree": 0}, "on_each_pair's_order": {"agree": 1, "disagree": 0}, "mean_difference": 0.25, "mean_absolute_difference_as_percent_of_the_mean_size": 20.0, "mean_absolute_difference_in_changes_between_members_as_percent_of_their_mean_size": 45.5}}}, {"quantity": "log₁₀ K of exchange, with no outer waters", "methods_and_checks": ["Single points in def2-TZVPD and SMD water, with any CCSD(T) in a local approximation (DLPNO) and near its basis limit, on B3LYP-D4's structures and vibrations of the lowest forms that a learned potential proposed, at 25 °C. Each species' form was chosen by ωB97M-V, allowing for outer waters, and so needn't be its lowest without them, or in another method. We found too few measured constants of this sort to check it. As a rough guide, this is the check of our binding constants. Against 553 binding constants that were measured, or follow from measured constants, ωB97M-V's values with no outer waters were 9.3 powers of ten off on average (185% of their mean size), with a mean error of +9.3.", "The local approximation can err more for a metal's oxo ions than for other species. On seven such reactions it was within 0.04 eV of canonical CCSD(T) for four, and off by 1.0, 2.2 and 2.3 powers of ten for the rest, the last being for HMnO₄'s pKa with no outer waters, which it puts at −2.0 against the canonical −4.3 (about 50% off)."], "members": [{"member": "n = 1", "note": "[TiO(OH)₄]²⁻ + C₂H₅NO₂ ⇌ [TiO(C₂H₄NO₂)(OH)₃(H₂O)]²⁻.", "ωB97M-V": 2.9, "PBE0-D3(BJ)": 2.5, "r²SCAN-D4": 2.8, "LC-ωPBE-D3(BJ)": 2.5, "CCSD(T)": 2.3}, {"member": "n = 2", "note": "[TiO(C₂H₄NO₂)(OH)₃(H₂O)]²⁻ + C₂H₅NO₂ ⇌ [TiO(C₂H₄NO₂)₂(OH)₂]²⁻ + 2 H₂O.", "ωB97M-V": 8.6, "PBE0-D3(BJ)": 8.2, "r²SCAN-D4": 6.8, "LC-ωPBE-D3(BJ)": 9.0, "CCSD(T)": 9.6}], "agreement": {"margin": 0.5, "all methods": {"on_each_member's_sign": {"agree": 2, "disagree": 0}, "on_each_pair's_order": {"agree": 1, "disagree": 0}}, "PBE0-D3(BJ) against ωB97M-V": {"on_each_member's_sign": {"agree": 2, "disagree": 0}, "on_each_pair's_order": {"agree": 1, "disagree": 0}, "mean_difference": -0.4, "mean_absolute_difference_as_percent_of_the_mean_size": 7.0, "mean_absolute_difference_in_changes_between_members_as_percent_of_their_mean_size": 0.0}, "r²SCAN-D4 against ωB97M-V": {"on_each_member's_sign": {"agree": 2, "disagree": 0}, "on_each_pair's_order": {"agree": 1, "disagree": 0}, "mean_difference": -0.95, "mean_absolute_difference_as_percent_of_the_mean_size": 16.5, "mean_absolute_difference_in_changes_between_members_as_percent_of_their_mean_size": 29.8}, "LC-ωPBE-D3(BJ) against ωB97M-V": {"on_each_member's_sign": {"agree": 2, "disagree": 0}, "on_each_pair's_order": {"agree": 1, "disagree": 0}, "mean_difference": 0.0, "mean_absolute_difference_as_percent_of_the_mean_size": 7.0, "mean_absolute_difference_in_changes_between_members_as_percent_of_their_mean_size": 14.0}, "CCSD(T) against ωB97M-V": {"on_each_member's_sign": {"agree": 2, "disagree": 0}, "on_each_pair's_order": {"agree": 1, "disagree": 0}, "mean_difference": 0.2, "mean_absolute_difference_as_percent_of_the_mean_size": 13.9, "mean_absolute_difference_in_changes_between_members_as_percent_of_their_mean_size": 28.1}}}, {"quantity": "the product's shortest bond from the centre to that ligand, in Å", "methods_and_checks": ["B3LYP-D4 in C-PCM water, with no outer waters. Each species' form was chosen by ωB97M-V, allowing for outer waters, and so needn't be its lowest without them, or in another method."], "members": [{"member": "n = 1", "note": "In [TiO(C₂H₄NO₂)(OH)₃(H₂O)]²⁻.", "B3LYP-D4": 2.308}, {"member": "n = 2", "note": "In [TiO(C₂H₄NO₂)₂(OH)₂]²⁻.", "B3LYP-D4": 2.152}]}]}